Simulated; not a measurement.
{"formula": "Ti12Ga3Sn", "space_group": "Pmmm", "property": "Bader charges", "method": {"name": "r²SCAN, with Bader's analysis of the density", "program": "our DFT code", "known_error": "In our tests on over 100 crystals, our DFT code's and VASP's mean charges of an element differed by 0.01 e in the median, and by about 0.3 e at most, in perchlorates, where our DFT code's match a calculation with all the electrons."}, "notes": ["A Bader charge is not an oxidation state: in a salt it's usually smaller, and in an alloy it also counts how the atoms share the space.", "Our own script averages the atoms' charges, and gives any maximum of the density on a bond between two like atoms of a non-metal or metalloid to those atoms.", "Electrons between the atoms, as in an electride, count as an atom's unless the density has a maximum there.", "The values leave out spin–orbit coupling.", "The remaining notes are on the crystal's structure and ground state.", "r²SCAN can give a metal moments that are too large, or that the real one lacks, and can choose the wrong order."], "caution": "The crystal's structure or ground state is in some doubt; see the notes after the results.", "structure": {"cell": {"a": 5.119, "b": 5.112, "c": 10.219}, "sites": [["Ti", "2i", 0.2487, 0, 0], ["Ti", "2j", 0.2426, 0, 0.5], ["Ti", "2r", 0, 0.5, 0.1221], ["Ti", "2r", 0, 0.5, 0.3691], ["Ti", "4v", 0.5, 0.248, 0.2433], ["Ga", "1f", 0.5, 0.5, 0], ["Ga", "2q", 0, 0, 0.2498], ["Sn", "1h", 0.5, 0.5, 0.5]], "relaxed_in": "r²SCAN", "starting_structure": "a calculated one from the Alexandria database"}, "values": {"mean_charges_e": {"Ti": 0.59, "Ga": -1.77, "Sn": -1.81}, "mean_basin_volumes_Å3": {"Ti": 14.1, "Ga": 23.6, "Sn": 27.7}}, "ground_state": {"method": "r²SCAN", "program": "our DFT code", "energy_above_hull_meV_per_atom": 21, "magnetic_order": "antiferromagnetic", "kind_of_order_is_decided_in_this_method": false}, "notes_on_the_results": {"notes": ["The remaining notes are on the crystal's structure and ground state.", "The magnetic order is undecided, since the lowest states are too close to rank with confidence."]}, "run_times": {"this_property": ["Our DFT code, r²SCAN single point with Bader charges (32 atoms, 160 k-points, spin-polarised): 4.5 min on 16 vCPUs (Intel Xeon)."]}}